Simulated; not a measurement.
{"formula": "Na2AuSb", "space_group": "Cmcm", "property": "point defect", "of": {"defect": "Au on Na's site"}, "method": {"name": "HSE06 supercell at one k-point, with the atoms held where r²SCAN+rVV10 left them after a search in PBEsol, and corrected for its size", "program": "VASP 6.6.1, with our DFT code for the band gap and the permittivities, and pydefect 0.10.1 for the correction"}, "notes": ["Charges from +2 to −2 were calculated, in a supercell of 48 atoms whose images lie 10.9 Å apart. There, at one mean-value k-point, away from Γ, VASP relaxed 17 defect structures with PBEsol, and then, with r²SCAN+rVV10, the best at each charge that the defect held. A relaxation stops, often at its first step in the second functional, once it is predicted to gain under 4 meV more in the first or 8 meV in the second, and that gain is counted. One that runs out of steps may have up to 50 meV left. The size correction (after Kumagai and Oba) uses a static permittivity of 11 to 29 by axis.", "Where Au has a partly filled d or f shell, its levels are less sure, since its structures and spins come from semilocal functionals, and a hybrid too can misplace such a shell.", "An electron that might trap itself beside it wasn't sought. Only the nearest neighbours are listed, so longer bonds may be left out.", "The remaining notes are on the crystal's structure and ground state.", "Without spin–orbit coupling, a narrow gap in r²SCAN+rVV10 of a compound of Sb, Te, Hg or Tl can be too wide as well as too narrow.", "With spin–orbit coupling a gap in r²SCAN+rVV10 is usually too narrow, so it needn't be nearer the real one than the gap without."], "values": {"host_band_gap_eV": 0.67, "stable_charges": [0], "transition_levels": []}, "structure": {"cell": {"a": 9.181, "b": 7.519, "c": 5.82}, "sites": [["Na", "8g", 0.1784, 0.3365, 0.25], ["Au", "4a", 0, 0, 0], ["Sb", "4c", 0, 0.7019, 0.25]], "relaxed_in": "r²SCAN+rVV10", "starting_structure": "a measured one from the Crystallography Open Database"}, "ground_state": {"method": "r²SCAN+rVV10", "program": "our DFT code", "energy_above_hull_meV_per_atom": 0, "magnetic_order": "none"}, "notes_on_the_results": {"notes": ["VASP then ran HSE06 on two of the defect's structures and on the perfect cell, with the atoms held. Those are the states that were stable in r²SCAN or might become so, with any other spin that lay lowest in PBEsol but that neither of the two could hold, and the hybrid hasn't tested any other charge. The valence-band top is the perfect cell's highest level, moved by r²SCAN's step from its k-point to the true top, and the gap of 0.7 eV is HSE06's by our DFT code. These values leave out spin–orbit coupling, which narrows the ground state's gap by 0.15 eV.", "The defect is neutral at every Fermi level, with no level found in the gap. No positive state was found to be stable in the gap (though the crossing (+1/0) lies only 0.27 eV inside the valence band). No negative state was found to be stable in the gap.", "Counting from the valence-band top, the study from r²SCAN+rVV10's energies, in the same gap, has no level in the gap.", "At a charge of 0, it has 2 Sb at 2.71 to 2.80 Å, 5 Na at 3.05 to 3.64 Å and 2 Au at 3.06 Å, where Na had 4 Sb at 3.12 to 3.35 Å, 3 Na at 3.28 to 3.45 Å and 4 Au at 3.35 to 3.51 Å (of which 1 Na is now 3.63 Å away, 2 Au are now 4.31 Å away and 2 Sb are now 3.84 to 3.88 Å away), and lies 1.0 Å off the site."], "on_the_method": {"known_error": "This sort of defect wasn't checked systematically, but donors' levels deeper than 0.1 eV were 0.3 eV from measured ones on average, and anion vacancies' 0.5 eV."}}, "run_times": {"this_property": ["Our DFT code, r²SCAN single point, 2 runs (8 atoms): 9 s (48 k-points) and 17 s (192 k-points) on 4 vCPUs (Intel Xeon).", "Our DFT code, r²SCAN single point with band energies, 2 runs (8 atoms, 120 k-points): 19 s (bands at 64 k-points) and 23 s (bands at 118 k-points) on 4 vCPUs (AMD EPYC).", "Our DFT code, HSE06 single point with band energies (8 atoms, 105 k-points, bands at 7 k-points): 1.9 min on 16 vCPUs (AMD EPYC).", "Our DFT code, r²SCAN single point with band energies (8 atoms, 108 k-points, bands at 4 k-points): 11 s on 4 vCPUs (AMD EPYC).", "Our DFT code, r²SCAN DFPT Γ-point phonons, permittivity and Born charges with their ground state (8 atoms, 192 k-points, 1,200-point k-mesh for the density and further k-points of its own for the field's response): 1.8 min on 16 vCPUs (AMD EPYC).", "pydefect, finite-size charge corrections, 19 runs: 2 to 5 s each on 4 vCPUs, summing to 51 s.", "Its runs, timed or not, include those on the perfect crystal, and the semilocal search for the defect's structures."]}}